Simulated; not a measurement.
{"formula": "BaSr2Au9", "space_group": "R-3m", "property": "electric field gradients and quadrupole couplings", "method": {"name": "r²SCAN", "program": "dft", "known_error": "These runs use's own PAW data, which differ from the ground state's."}, "notes": ["The gradients are for atoms at rest. Vzz is the tensor's principal value of largest size. A coupling is the size of eQVzz/h, for the isotope's tabulated quadrupole moment Q (Stone, IAEA, INDC(NDS)-0833, 2021). A site's number counts its element's sites in the structure's order.", "Spin–orbit coupling is left out, which can move the gradients at and beside Au. In our tests it moved some heavy elements' by next to nothing, and Bi's in Bi₂Se₃ by over half."], "caution": "Some of these results are doubtful; see the notes after them.", "structure": {"cell": {"a": 5.775, "c": 28.039}, "sites": [["Ba", "3a", 0, 0, 0], ["Sr", "6c", 0, 0, 0.1426], ["Au", "3b", 0, 0, 0.5], ["Au", "6c", 0, 0, 0.3326], ["Au", "18h", 0.1657, 0.8343, 0.2489]], "relaxed_in": "r²SCAN", "starting_structure": "a calculated one from the Alexandria database"}, "values": {"sites": {"Ba": {"Vzz_1e21_V_per_m2": 12.6, "asymmetry": 0.0, "isotope": "137Ba", "quadrupole_coupling_size_MHz": 71.9, "highest_NQR_line_MHz": 35.9}, "Sr": {"Vzz_1e21_V_per_m2": -0.38, "asymmetry": 0.0, "isotope": "87Sr", "quadrupole_coupling_size_MHz": 2.83, "highest_NQR_line_MHz": 0.471}, "Au1": {"Vzz_1e21_V_per_m2": -23.7, "asymmetry": 0.0, "Vzz_axis": "along c", "isotope": "197Au", "quadrupole_coupling_size_MHz": 314, "highest_NQR_line_MHz": 157}, "Au2": {"Vzz_1e21_V_per_m2": -23.2, "asymmetry": 0.0, "Vzz_axis": "along c", "isotope": "197Au", "quadrupole_coupling_size_MHz": 307, "highest_NQR_line_MHz": 153}, "Au3": {"Vzz_1e21_V_per_m2": 18.9, "asymmetry": 0.96, "Vzz_axis": "at right angles to c", "isotope": "197Au", "quadrupole_coupling_size_MHz": 250, "highest_NQR_line_MHz": 143}}}, "ground_state": {"method": "r²SCAN", "program": "dft", "energy_above_hull_meV_per_atom": 59, "magnetic_order": "none"}, "notes_on_the_results": {"notes": ["By Löwdin's projections in the DFT code, Au1's d orbitals hold 9.70 electrons, and dxy + dx²−y² − (dxz + dyz)/2 − dz² is +0.01, with z along the axis of Vzz; Au2's d orbitals hold 9.74 electrons, and dxy + dx²−y² − (dxz + dyz)/2 − dz² is +0.02, with z along the axis of Vzz; Au3's d orbitals hold 9.71 electrons, and dxy + dx²−y² − (dxz + dyz)/2 − dz² is 0.00, with z along the axis of Vzz. These counts move charge from anions to cations, so they compare only between sites with like neighbours, and to about 0.03 electron. A positive imbalance makes Vzz more positive, but uneven p orbitals, which aren't counted, often outweigh it.", "The gradient at Au1, Au2 and Au3 is less sure than the known error says. Those of linear gold(I) were 11 to 38% too small, and those of square-planar gold(III) up to 1.9 mm/s off, most of all where the measured one is near zero.", "At Ba and Sr, a coarser mesh of k-points may change the gradient by up to a quarter, or by 0.04 × 10²¹ V/m² where it is small.", "Where the asymmetry is near 1, Vzz's sign and axis say little."]}, "run_times": {"this_property": ["r²SCAN single point with electric field gradients (12 atoms, 864 k-points): 2.7 min on 4 vCPUs (Intel Xeon).", "r²SCAN single point with electric field gradients on a coarser k-mesh as a check (12 atoms, 392 k-points): 57 s on 4 vCPUs (Intel Xeon).", "r²SCAN single point (12 atoms, 392 k-points): 35 s on 4 vCPUs (AMD EPYC).", "Together these used 17 vCPU-minutes."]}}